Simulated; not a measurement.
{"property": "capture of carriers at a defect's level", "host": "zinc-blende GaAs", "formula": "GaAs", "space_group": "F-43m", "defect": "an interstitial Ni", "symbol": "Ni_i", "level": "(+1/0)", "series": ["Capture at the levels of Ni_i in zinc-blende GaAs", "Capture at the (+1/0) level of Ni_i in zinc-blende GaAs, alone and with a neighbouring defect", "Capture at the (+1/0) level of interstitials in zinc-blende GaAs", "Capture at the (+1/0) level of interstitial Ni, in several hosts"], "method": "Every value is calculated by DFT, and not measured, in our plane-wave PAW DFT code. Each is under its method's name: the screened hybrid HSE06; DD-r²SCAN, which is r²SCAN with a share of 1/ε∞ = 0.086 of unscreened exact exchange; the middle-range hybrid HISS; or plain r²SCAN, whose gap is too narrow. The cell has 216 sites, on r²SCAN's lattice, with one mean-value k-point and smooth cutoffs centred on 360 eV (HSE06 and HISS) and 480 eV (DD-r²SCAN and r²SCAN). The defect's runs and the band edges take large frozen cores for As. Each charge's start came from a search of many sites, shapes and spins in r²SCAN and HSE06. HSE06 relaxed those starts. To find two states that a downhill path joins, one charge's structure is then given the other charge and relaxed. Each method relaxed both states at those spins, and followed each along the line through the minima, with closed shells kept unpolarised. Lower electronic states were searched for at both minima's structures, and not at the other points. The points take a looser SCF tolerance than the default, which moved a test's energy by under 0.2 meV. Where the carrier leaves its orbital on the defect, the difference of the two curves is extended as a straight line. Levels have Kumagai and Oba's correction (Phys. Rev. B 89, 195205), and count from that method's own band edges. The ions beyond the cell are added, as a second vibration that a point charge displaces, to the relaxation energies, Huang–Rhys factors, light, barriers and cross-sections. Cross-sections follow Alkauskas, Yan and Van de Walle (Phys. Rev. B 90, 075202), on each method's anharmonic curves. All take HSE06's electron–phonon coupling with the bands within 26 meV of the edge, uncorrected for the cell's charge, and a point charge's Sommerfeld factor at HSE06's harmonic mean mass. That analysis is by our own code. There is no spin–orbit coupling, dispersion term, vibrational entropy or narrowing of the gap by vibrations.", "lab_check": {"result": "This kind missed most of the marks that were set before it was compared with measurements. Only its levels passed. The figures are HSE06's, mostly for Si, Ge and GaN, and no gate oxide or silicon nitride was checked.", "levels": "Passed in HSE06 and DD-r²SCAN, and missed in the other two. 55 of 57 were found, and missed by 0.13 eV on average (10% of the gap), and by up to 0.67. DD-r²SCAN's missed by 0.13, HISS's by 0.18 and r²SCAN's by 0.28. Differences within a host missed by 0.14 eV, which is 90% of their mean size, though those over 0.2 eV had the right sign in 93% of pairs. The only three in oxides (Ga₂O₃ and ZnO) were all about 0.4 eV too shallow (34 to 71% of their depth). HSE06's gaps of GaN and AlN are 8% too narrow, and the other hybrids' 5 to 16% too wide. Oxides' gaps may be further off.", "relaxation_energies": "Missed. 20 were too large by 0.17 eV on average (53% of the measured mean), as an offset and not a factor, and the other hybrids' were larger still. In GaN about 0.07 eV of that comes from how the measured ones are defined. Changes within a host were good to 28%, and those over 0.1 eV had the right sign in 96% of pairs. Ten phonon energies were 37% too low, largely as they leave out the ions beyond the cell.", "light": "Missed. All 16 energies were too low, by 0.45 eV on average (17%; DD-r²SCAN's missed by 12% and HISS's by 11%) and by up to 1.3 in ZnO, though changes over 0.2 eV within a host all had the right sign. Ten widths in GaN were within 11% on average, but their order was unreliable.", "cross_sections": "Missed badly. 30 of 44 got a value. The 16 that release under three times their relaxation energy were off by a median factor of 10, and by up to 10⁵. The other 14 were off by a median factor of about 6,000, and by up to 10¹⁰ or more, nearly all too low, as were all 7 at attractive centres.", "barriers": "Missed. The cross-sections' own had a value for only 11, which missed by 0.02 eV on average, or as much as their size. Of the 16 classical barriers on the curves, 8 were under 0.1 eV, and the rest were 0.12 to 2.3 eV. So a high barrier or a small cross-section here doesn't show that the real capture is slow."}, "known_error": "A random sample, of 69 levels of 25 defects, was repeated in HSE06 in a cell about twice as large, at one k-point. In gaps over 2 eV the levels moved by 0.3% of the gap on average, the relaxation energies by 1.5% of their mean and the barriers by 5% of theirs. In narrower gaps those were 1.3%, 7% and 27%, the last mostly in a few cases. Cross-sections typically moved under twofold, but at worst by over 10⁵ (in Ge). By the later, fuller set of those repeats, about one in nine distances between the minima, and one in seven Huang–Rhys factors, moved by 10% or more. Searching 26 crossings in all coordinates changed their barriers by about 20% of their mean, and lowered 5 by over 0.1 eV. In a small cell, VASP's HSE06 repeated 172 sums of the two relaxation energies to 0.3% of their mean in the wider gaps, and to 0.5% in the narrower. In one more it ended in another electronic state, and was 55% higher. A barrier that rests on an extended curve is rough. Searching 47 defects again, with three times the random moves, found a state that was over 0.1 eV lower at 5 of their 154 stable charges (3%), all in oxides.", "definitions": "Q is the mass-weighted distance along the straight line from the higher charge's minimum (x = 0) to the lower's (x = 1). A charge's relaxation energy is its energy at the other's structure above its own minimum. Its phonon energy is from the cell's curvature along Q about that minimum, and its Huang–Rhys factor counts the phonons in its relaxation. A barrier on the curves is the least classical energy at which the two states meet, with the carrier at its band's edge. Tunnelling or a crossing off the line can make a real activation energy far lower, and a repulsive centre's field adds to it. Marcus's is (released − λ)²/4λ, for the mean relaxation energy λ, where the two are within twofold. A capture is inverted if it releases more than the final charge's relaxation energy. Light's energies are vertical ones, between the level and that band's edge. They're given where they lie in the gap and both charges keep the carrier on the defect, and don't show that it glows. A width is at half height, for a Gaussian. It takes one vibration along the line for all those in the cell, and so is narrower than they would give wherever soft and stiff ones both take part. A cross-section is for direct capture by many phonons alone, into one final structure, and is the coefficient over √(3kT/m), with the density-of-states mass. It leaves out capture through excited or hydrogen-like states, other vibrations, Auger capture and light, so a real one can be far larger. The carrier is taken to be in its band, though many oxides trap holes by themselves. A host's atom between the sites, with an empty site beside it, has sometimes just swung aside by about 1 Å, with its bonds whole. A small v is a vacancy.", "notes_with_values_in_HSE06_unless_they_name_another_method": ["Some of these results are doubtful; see the notes after them."], "band_gap_eV": {"HSE06": 1.35, "DD-r²SCAN": 1.35, "HISS": 1.72, "r²SCAN": 0.96}, "level_above_valence_band_eV": {"HSE06": 0.69, "DD-r²SCAN": 0.39, "HISS": 1.0, "r²SCAN": -0.01}, "distance_between_the_minima_u½Å": {"HSE06": 10.82, "DD-r²SCAN": 10.74, "HISS": 10.5, "r²SCAN": 10.99}, "longest_move_of_an_atom_Å": {"HSE06": 1.36, "DD-r²SCAN": 1.35, "HISS": 1.32, "r²SCAN": 1.38}, "part_of_each_relaxation_energy_from_ions_beyond_the_cell_eV": 0.01, "states": [{"charge": 1, "net_spin_μB": 1, "structure_in_HSE06": "One Ni lies between the sites, with 4 Ga at 2.56 to 2.57 Å and 6 As at 2.79 to 2.86 Å.", "relaxation_is_a_rough_one_from_an_extended_curve_in": "r²SCAN", "relaxation_energy_eV": {"HSE06": 0.23, "DD-r²SCAN": 0.07, "HISS": 0.26}, "phonon_energy_meV": {"HSE06": 12, "DD-r²SCAN": 11, "HISS": 12, "r²SCAN": 11}, "Huang_Rhys_factor": {"HSE06": 18.0, "DD-r²SCAN": 5.5, "HISS": 21.0, "r²SCAN": 47.0}}, {"charge": 0, "net_spin_μB": 0, "structure_in_HSE06": "One Ni lies between the sites, with 3 As at 2.39 Å and 3 Ga at 2.42 Å.", "relaxation_energy_eV": {"HSE06": 0.61, "DD-r²SCAN": 0.67, "HISS": 0.69, "r²SCAN": 0.61}, "phonon_energy_meV": {"HSE06": 9, "DD-r²SCAN": 10, "HISS": 10, "r²SCAN": 9}, "Huang_Rhys_factor": {"HSE06": 66.0, "DD-r²SCAN": 69.0, "HISS": 69.0, "r²SCAN": 65.0}}], "electron_capture": {"reaction": "Ni_i(+1) + e⁻ → Ni_i(0)", "centre": "attractive", "energy_released_eV": {"HSE06": 0.66, "DD-r²SCAN": 0.95, "HISS": 0.72, "r²SCAN": 0.97}, "barrier_on_the_curves_eV": {"HSE06": "not found, as the level stops moving", "DD-r²SCAN": "not found, as the level stops moving", "HISS": "not found, as the level stops moving", "r²SCAN": "not found, as the level stops moving"}, "Marcus's_barrier_eV": {"r²SCAN": 0.07}, "emitted_light_eV": {"HSE06": 0.05, "DD-r²SCAN": 0.29, "r²SCAN": 0.35}, "absorbed_light_that_frees_the_carrier_eV": {"HSE06": 0.89, "DD-r²SCAN": 1.02, "HISS": 0.98}, "no_cross_section": "No usable electron–phonon coupling was obtained."}, "hole_capture": {"reaction": "Ni_i(0) + h⁺ → Ni_i(+1)", "centre": "neutral", "energy_released_eV": {"HSE06": 0.69, "DD-r²SCAN": 0.39, "HISS": 1.0, "r²SCAN": -0.01}, "barrier_rests_on_an_extended_curve_in": "r²SCAN", "barrier_on_the_curves_eV": {"HSE06": "not found, as the level stops moving", "DD-r²SCAN": "not found, as the level stops moving", "HISS": "not found, as the level stops moving", "r²SCAN": 0.17}, "Marcus's_barrier_eV": {"r²SCAN": 0.15}, "emitted_light_eV": {"HSE06": 0.46, "DD-r²SCAN": 0.32, "HISS": 0.73}, "absorbed_light_that_frees_the_carrier_eV": {"HSE06": 1.3, "DD-r²SCAN": 1.06, "HISS": 1.69, "r²SCAN": 0.6}, "no_cross_section": "No usable electron–phonon coupling was obtained."}, "agreement_between_methods": {"the_level_lies": {"in the gap's upper half": "HSE06 and HISS", "in the gap's lower half": "DD-r²SCAN", "outside the gap": "r²SCAN"}, "the_electron's_capture_is": {"inverted": "HSE06, DD-r²SCAN, HISS and r²SCAN"}, "the_hole's_capture_is": {"inverted": "HSE06, DD-r²SCAN and HISS", "not inverted": "r²SCAN"}, "range_of_λ_among_the_hybrids_as_percent_of_its_mean": 26}, "atoms_in_HSE06": {"orbital_that_takes_the_carrier": "By Löwdin's projections at x = 0.5 and one k-point, which can make like atoms differ, it has 77% on Ni1 (mostly d), and 2% on the half of the atoms that is furthest from the defect.", "bonds_and_near_distances_that_change_most_Å_from_+1_to_0": ["Ga1–Ni1 2.560 → 3.784", "As1–Ni1 2.786 → 3.803", "As4–Ni1 2.846 → 3.803", "As3–Ni1 2.846 → 3.803", "As6–Ni1 2.857 → 2.392", "As5–Ni1 2.857 → 2.392"], "columns": "atom | place at x = 0, in Å from the defect's middle | move to x = 1, in Å | moments at x = 0 and 1, in μB | Bader charges likewise", "nearest_atoms": ["Ni1 | 0.00 0.00 0.00 | 0.78 -0.79 0.78 | 0.90 0.00 | 0.32 -0.11", "Ga1 | -1.49 1.45 -1.49 | 0.09 -0.05 0.09 | 0.00 0.00 | 0.77 0.82", "Ga2 | 1.50 1.45 1.50 | -0.07 0.01 -0.07 | 0.00 0.00 | 0.77 0.78", "Ga3 | -1.49 -1.46 1.50 | 0.03 0.03 -0.07 | 0.00 0.00 | 0.77 0.78", "Ga4 | 1.50 -1.46 -1.49 | -0.07 0.03 0.03 | 0.00 0.00 | 0.77 0.78", "As1 | 0.01 2.79 0.01 | -0.01 0.07 -0.01 | 0.01 0.00 | -0.84 -0.81", "As2 | 0.01 -2.80 0.01 | -0.01 -0.11 -0.01 | 0.01 0.00 | -0.84 -0.80", "As3 | 0.00 0.00 -2.85 | 0.00 0.00 -0.01 | 0.00 0.00 | -0.81 -0.81", "As4 | -2.85 0.00 0.00 | -0.01 0.00 0.00 | 0.00 0.00 | -0.81 -0.81", "As5 | 0.01 -0.01 2.86 | -0.01 0.01 0.04 | 0.00 0.00 | -0.81 -0.80", "As6 | 2.86 -0.01 0.01 | 0.05 0.01 -0.01 | 0.00 0.00 | -0.81 -0.80"]}, "curves_in_HSE06": {"columns": "x | Q in u½Å | the cell's energy in eV above its own minimum, of Ni_i(+1) | of Ni_i(0). Brackets mark a point that the curve leaves out, as one charge's electrons are changing their state there or before it, and a dash one that wasn't obtained.", "points": ["-0.64 | -6.88 | 2.701 | (2.570)", "-0.54 | -5.81 | 1.485 | (1.551)", "-0.44 | -4.78 | 0.794 | (1.031)", "-0.22 | -2.39 | 0.126 | (0.651)", "0.00 | 0.00 | 0.000 | 0.597", "0.10 | 1.08 | 0.016 | 0.561", "0.20 | 2.16 | 0.059 | 0.502", "0.30 | 3.24 | 0.121 | 0.420", "0.40 | 4.33 | 0.195 | 0.327", "0.50 | 5.41 | 0.271 | 0.235", "0.60 | 6.49 | 0.331 | 0.153", "0.70 | 7.57 | 0.339 | 0.088", "0.80 | 8.65 | 0.305 | 0.041", "0.90 | 9.73 | 0.259 | 0.011", "1.00 | 10.82 | 0.215 | 0.000", "1.22 | 13.21 | 0.162 | 0.064", "1.44 | 15.59 | 0.196 | 0.258", "1.66 | 17.98 | 0.305 | 0.508", "1.88 | 20.37 | (0.545) | 0.739"]}, "host_crystal": {"primitive_cell_Å": ["2.8340 -2.8341 0.0000", "-2.8340 0.0000 -2.8340", "2.8340 2.8341 0.0000"], "supercell_matrix": [[3, 6, 3], [3, 0, 3], [3, 0, -3]], "nearest_image_Å": 17, "means_over_directions_in_r²SCAN": {"optical_permittivity": 11.67, "static_permittivity": 13.6, "mean_longitudinal_optical_phonon_meV": 36}, "masses_of_one_band_and_valley_in_HSE06": {"electron": {"density_of_states": 0.061, "harmonic_mean": 0.061}, "hole": {"density_of_states": 0.58, "harmonic_mean": 0.13}}}, "notes_on_the_results": {"notes_with_values_in_HSE06_unless_they_name_another_method": ["This Ni_i(0) lies 0.03 eV above the lowest that was found at that charge, though at one k-point that may only reflect how it's turned. The level between the two charges' lowest states is at 0.65 eV from the valence band's edge.", "In HSE06, DD-r²SCAN, HISS and r²SCAN the level stops moving along the line before it reaches the conduction band. An excited state, which an extended curve may follow, or other motions could still take it there, so this doesn't show that electrons are captured slowly.", "In HSE06, DD-r²SCAN and HISS the level stops moving along the line before it reaches the valence band. An excited state, which an extended curve may follow, or other motions could still take it there, so this doesn't show that holes are captured slowly.", "In HSE06, DD-r²SCAN and HISS a curve has a hump between the minima, so the straight line is a poor path, and its barriers, phonon energies and cross-sections may be far off.", "In r²SCAN the level lies outside the gap, so one of the two charges would give up its carrier to a band.", "In r²SCAN the carrier changes its orbital on the defect between the minima. The curves keep to one orbital, so barriers beyond that change are less sure.", "In r²SCAN an atom moves by over 0.6 Å, so one straight vibration describes the change only roughly.", "In this host bonds that should be equal can come out slightly unequal. "]}, "run_times": ["HSE06 relaxation and search for lower electronic states in our DFT code, 3 runs (217 atoms): 44 to 81 s each on one H100.", "HSE06 in our DFT code: both charges' relaxations, the points of both curves, and the searches for lower electronic states (217 atoms): 707 s on one H100.", "HSE06 relaxation of the perfect supercell, and band edges in the primitive cell, in our DFT code (216 atoms): 17 s on one H200.", "DD-r²SCAN in our DFT code: both charges' relaxations, the points of both curves, and the searches for lower electronic states (217 atoms): 895 s on one H100.", "DD-r²SCAN relaxation of the perfect supercell, and band edges in the primitive cell, in our DFT code (216 atoms): 18 s on one H200.", "HISS in our DFT code: both charges' relaxations, the points of both curves, and the searches for lower electronic states (217 atoms): 786 s on one H100.", "HISS relaxation of the perfect supercell, and band edges in the primitive cell, in our DFT code (216 atoms): 28 s on one H200.", "r²SCAN in our DFT code: both charges' relaxations, the points of both curves, and the searches for lower electronic states (217 atoms): 8,952 s on 32 vCPUs (Intel Xeon).", "r²SCAN relaxation of the perfect supercell, and band edges in the primitive cell, in our DFT code (216 atoms): 35 s on 32 vCPUs (AMD EPYC)."]}